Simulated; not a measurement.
{"formula": "CuInS2", "space_group": "I-42d", "property": "point defect", "of": {"defect": "interstitial Cu"}, "method": {"name": "HSE06 supercell at one k-point, with the atoms held where r²SCAN left them after a search in PBEsol, and corrected for its size", "program": "VASP 6.6.1, with our DFT code for the band gap and the permittivities, and pydefect 0.10.1 for the correction", "known_error": "This sort of defect wasn't checked systematically, but donors' levels deeper than 0.1 eV were 0.3 eV from measured ones on average, and anion vacancies' 0.5 eV."}, "notes": ["Where Cu has a partly filled d or f shell, its levels are less sure, since its structures and spins are r²SCAN's, and a hybrid too can misplace such a shell.", "Only its likeliest places were calculated, so a lower one may have been missed. Only the nearest neighbours are listed, so longer bonds may be left out.", "A shallow level's depth isn't the hybrid's own, since the model takes its mass and permittivity from the study in r²SCAN.", "The remaining notes are on the crystal's structure and ground state.", "r²SCAN puts Cu's and Ag's filled d levels too high, so such a compound's gap is typically 0.6 to 1.1 eV too narrow, and can close."], "caution": "Some of these results are doubtful; see the notes after them.", "structure": {"cell": {"a": 5.522, "c": 11.131}, "sites": [["Cu", "4a", 0, 0, 0], ["In", "4b", 0, 0, 0.5], ["S", "8d", 0.2217, 0.25, 0.125]], "relaxed_in": "r²SCAN", "starting_structure": "a measured one from the Crystallography Open Database"}, "values": {"host_band_gap_eV": 1.19, "stable_charges": [1, 0], "transition_levels": [{"charges": "+1/0", "above_valence_band_eV": 1.18, "below_conduction_band_eV": 0.01, "kind": "shallow donor"}]}, "ground_state": {"method": "r²SCAN", "program": "our DFT code", "energy_above_hull_meV_per_atom": 0, "magnetic_order": "none"}, "notes_on_the_results": {"notes": ["Charges from +3 to −1 were calculated, in a supercell of 48 atoms whose images lie 10.4 Å apart. There, at one mean-value k-point, away from Γ, VASP relaxed ten defect structures with PBEsol, and then, with r²SCAN, the best at each charge that the defect held. A relaxation stops, often at its first step in the second functional, once it is predicted to gain under 4 meV more in the first or 8 meV in the second, and that gain is counted. One that runs out of steps may have up to 50 meV left. The size correction (after Kumagai and Oba) uses a static permittivity of 11.0 to 11.5 by axis, from our DFT code's perturbation theory with r²SCAN. That functional gives this crystal a direct gap of only 0.36 eV, so the permittivity is a rough one, from a coarse k-mesh that avoids the points of high symmetry.", "VASP then ran HSE06 on two of the defect's structures and on the perfect cell, with the atoms held. Those are the states that were stable in r²SCAN or might become so, and the hybrid hasn't tested any other charge. The valence-band top is the perfect cell's highest level, moved by r²SCAN's step from its k-point to the true top, and the gap of 1.2 eV is HSE06's by our DFT code.", "As the Fermi level rises through the gap, the defect's charge goes from +1 to 0. (+1/0) is shallow: no deeper state of its electron was found, and a hydrogen-like model with a calculated band mass of 0.12 free-electron masses binds it by roughly 0.013 eV. No negative state was found to be stable in the gap.", "Counting from the valence-band top, the study from r²SCAN's energies, in the same gap, has (+1/0) shallow, about 0.013 eV from the conduction-band bottom by a hydrogen-like model.", "At a charge of +1, it has 4 S at 2.39 to 2.44 Å, 3 Cu at 2.69 to 2.85 Å and 1 In at 2.83 Å.", "In HSE06 some of the charge is in a band at a charge of 0, so that state is left out.", "These further numbers aren't settled. A state at a charge of 0 isn't counted, since some of the charge is in a band. If it is counted, then by HSE06's own states, at +1 and 0, (+1/0) lies 0.85 eV inside the conduction band. The energy of so spread an electron depends on the cell. At its one k-point, the perfect crystal's lowest empty level lies 1.16 eV above the conduction-band bottom, and the electron gains up to 0.13 eV by exchange with itself."]}, "run_times": {"this_property": ["Our DFT code, r²SCAN single point (8 atoms, 75 k-points): 6 s on 4 vCPUs (AMD EPYC).", "Our DFT code, HSE06 single point (8 atoms, 5×5×5 k-mesh): 32 s on 16 vCPUs (AMD EPYC).", "Our DFT code, r²SCAN single point with band energies (8 atoms, 147 k-points, bands at 4 k-points): 9 s on 4 vCPUs (AMD EPYC).", "Our DFT code, r²SCAN DFPT permittivity and Born charges with their ground state (8 atoms, 75 k-points): 8.7 min on 4 vCPUs (AMD EPYC).", "Our DFT code, r²SCAN DFPT Γ-point phonons with their ground state (8 atoms, 75 k-points): 4.8 min on 16 vCPUs (AMD EPYC).", "pydefect, finite-size charge corrections, 12 runs: 2 to 3 s each on 4 vCPUs, summing to 25 s.", "Its runs, timed or not, include those on the perfect crystal, and the semilocal search for the defect's structures."]}}